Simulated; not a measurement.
{"formula": "C26H26Br2O2P2", "space_group": "P-1", "property": "Bader charges", "method": {"name": "r²SCAN+rVV10, with Bader's analysis of the density", "program": "our DFT code", "known_error": "In our tests on over 100 crystals, our DFT code's and VASP's mean charges of an element differed by 0.01 e in the median, and by about 0.3 e at most, in perchlorates, where our DFT code's match a calculation with all the electrons."}, "notes": ["Sites are numbered by element in the order of the structure's list, and are given only where an element's atoms differ by 0.05 e or more.", "A Bader charge is not an oxidation state: in a salt it's usually smaller, and in an alloy it also counts how the atoms share the space.", "Our own script averages the atoms' charges, and gives any maximum of the density on a bond between two like atoms of a non-metal or metalloid to those atoms.", "The remaining notes are on the crystal's structure and ground state.", "In a crystal of molecules, the gap in r²SCAN+rVV10 was typically 35 to 45% narrower than by G₀W₀ in our tests."], "caution": "The crystal's structure or ground state is in some doubt; see the notes after the results.", "structure": {"cell": {"a": 6.79, "b": 9.045, "c": 10.657, "alpha": 109.89, "beta": 92.91, "gamma": 98.29}, "sites": [["C", "2i", 0.0329, 0.3298, 0.3125], ["C", "2i", 0.0393, 0.5295, 0.6706], ["C", "2i", 0.0531, 0.0573, 0.5676], ["C", "2i", 0.0897, 0.7984, 0.6705], ["C", "2i", 0.1191, 0.2884, 0.8821], ["C", "2i", 0.1316, 0.1271, 0.8527], ["C", "2i", 0.2327, 0.4032, 0.9935], ["C", "2i", 0.2331, 0.5166, 0.6372], ["C", "2i", 0.2834, 0.7852, 0.6348], ["C", "2i", 0.2526, 0.0816, 0.9383], ["C", "2i", 0.354, 0.6439, 0.6183], ["C", "2i", 0.3582, 0.3579, 0.076], ["C", "2i", 0.3656, 0.1975, 0.0497], ["H", "2i", 0.0006, 0.172, 0.5954], ["H", "2i", 0.0199, 0.3236, 0.8187], ["H", "2i", 0.0606, 0.5696, 0.3188], ["H", "2i", 0.1831, 0.3193, 0.286], ["H", "2i", 0.2261, 0.5287, 0.0165], ["H", "2i", 0.2164, 0.0807, 0.5681], ["H", "2i", 0.3002, 0.9632, 0.2951], ["H", "2i", 0.2914, 0.4074, 0.6254], ["H", "2i", 0.2592, 0.9566, 0.9175], ["H", "2i", 0.3781, 0.8835, 0.6194], ["H", "2i", 0.4478, 0.4496, 0.1618], ["H", "2i", 0.5039, 0.6338, 0.5901], ["H", "2i", 0.5419, 0.8375, 0.8831], ["P", "2i", 0.0029, 0.9821, 0.7012], ["O", "2i", 0.228, 0.0562, 0.2943], ["Br", "2i", 0.4102, 0.7776, 0.3092]], "relaxed_in": "r²SCAN+rVV10", "starting_structure": "a measured one from the Crystallography Open Database"}, "values": {"mean_charges_e": {"C": -0.19, "H": 0.12, "P": 3.13, "O": -1.45, "Br": -0.72}, "charges_of_unlike_sites_e": {"C1": -0.02, "C2": -0.02, "C3": -0.71, "C4": -0.79, "C5": -0.03, "C6": -0.75, "C7": -0.01, "C8": -0.05, "C9": -0.03, "C10": -0.02, "C11": -0.02, "C12": -0.03, "C13": -0.02, "H1": 0.08, "H2": 0.07, "H3": 0.08, "H4": 0.08, "H5": 0.08, "H6": 0.12, "H7": 0.6, "H8": 0.07, "H9": 0.06, "H10": 0.1, "H11": 0.08, "H12": 0.06, "H13": 0.06}, "mean_basin_volumes_Å3": {"C": 11.7, "H": 5.9, "P": 5.2, "O": 17.9, "Br": 41.8}}, "ground_state": {"method": "r²SCAN+rVV10", "program": "our DFT code", "energy_above_hull_meV_per_atom": 138, "magnetic_order": "none"}, "notes_on_the_results": {"notes": ["The basins leave out 3% of the cell, where the density is under 0.001 electrons per bohr³.", "The remaining notes are on the crystal's structure and ground state.", "The crystal's relaxation moved far from the starting structure."]}, "run_times": {"this_property": ["Our DFT code, r²SCAN+rVV10 single point with Bader charges (58 atoms, 72 k-points): 33 s on 16 vCPUs (AMD EPYC)."]}}